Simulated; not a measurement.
{"formula": "Sc4RhPd2Au", "space_group": "R-3m", "property": "Bader charges", "method": {"name": "r²SCAN, with Bader's analysis of the density", "program": "our DFT code", "known_error": "In our tests on over 100 crystals, our DFT code's and VASP's mean charges of an element differed by 0.01 e in the median, and by about 0.3 e at most, in perchlorates, where our DFT code's match a calculation with all the electrons."}, "notes": ["A Bader charge is not an oxidation state: in a salt it's usually smaller, and in an alloy it also counts how the atoms share the space.", "Our own script averages the atoms' charges, and gives any maximum of the density on a bond between two like atoms of a non-metal or metalloid to those atoms.", "Electrons between the atoms, as in an electride, count as an atom's unless the density has a maximum there.", "The values leave out spin–orbit coupling."], "values": {"mean_charges_e": {"Sc": 1.61, "Rh": -1.77, "Pd": -1.48, "Au": -1.69}, "mean_basin_volumes_Å3": {"Sc": 10.7, "Rh": 25.1, "Pd": 24.1, "Au": 27.3}}, "structure": {"cell": {"a": 4.659, "c": 22.918}, "sites": [["Sc", "6c", 0, 0, 0.1213], ["Sc", "6c", 0, 0, 0.3724], ["Rh", "3a", 0, 0, 0], ["Pd", "6c", 0, 0, 0.2521], ["Au", "3b", 0, 0, 0.5]], "relaxed_in": "r²SCAN", "starting_structure": "a calculated one from the Alexandria database"}, "ground_state": {"method": "r²SCAN", "program": "our DFT code", "energy_above_hull_meV_per_atom": 14, "magnetic_order": "none"}, "run_times": {"this_property": ["Our DFT code, r²SCAN single point with Bader charges (8 atoms, 784 k-points): 23 s on 4 vCPUs (AMD EPYC)."]}}